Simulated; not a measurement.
{"reaction": "[Sb(OH)₃] + Cl⁻ + H⁺ ⇌ [SbCl(OH)₂] + H₂O", "what": "Exchange of hydroxide, oxide or water for Cl⁻, and a proton, to give Sb(III) with 1 × chloride, at a net charge of 0", "ligand": {"name": "chloride", "as_a_neutral_molecule": "HCl", "SMILES_without_its_movable_protons,_and_with_its_donors_numbered": "[Cl-:1]"}, "about": "An equilibrium in water at 25 °C and infinite dilution, of the sort that decides what wet etches, cleans and polishes dissolve and keep in solution. A complex here has one central atom, and is given in its lowest form found, with whatever number of bound waters that has. Ions and ligands are crossed to fill series, so many of these species would really precipitate, polymerise or react further, or form too slowly to be seen, and none of that is considered.", "series": ["Exchange of hydroxide, oxide or water for Cl⁻, and a proton, to give M(III) with 1 × chloride, at a net charge of 0", "Exchange of hydroxide, oxide or water for L, with a charge of −1, and a proton, to give Sb(III) with 1 × L, at a net charge of 0", "Exchange of hydroxide, oxide or water for Cl⁻, and a proton, to give Sb(III) with n × chloride, at a net charge of 0", "Exchange of hydroxide, oxide or water for Cl⁻, and a proton, to give Sb(III) with 1 × chloride, at a net charge of q"], "method": {"solvent": "There are two models of the water, both inside a continuum. The fuller one gives each solute 12 explicit outer waters, beyond any that are bound to its centre. The other has no outer waters. The continuum has no hydrogen bonds, and hydrates small or highly charged ions too weakly, so without outer waters a reaction that neutralises charge is often too favourable by many powers of ten.", "structures": "The learned potential OrbMol-v2, with a cheap continuum and corrections from DFT, searched the number of bound waters, the donors, the protons' places, the shape and the conformation. The lowest forms were then relaxed in B3LYP-D4 by PySCF, in C-PCM water with SMD's radii, with def2-SVP on H to F, def2-TZVP on heavier atoms (less the main groups' f functions), and diffuse functions on N, chalcogens and halogens. They were ranked by their free energy in ωB97M-V, the main method, less 8 kJ/mol for each bound water, which is our estimate of its gain from outer waters. The lowest was given outer waters, as were any close second and any likely form with one or two more bound waters, which may last only among outer ones. The lowest of those was then taken, by that method and the potential's vibrations, or by DFT's own where those were in doubt. It's used in every method. The model with no outer waters uses the form from which that cluster was begun, which needn't be its own lowest. Except under its clusters, a species is described below as it is with no outer waters.", "outer_waters": "The learned potential searched about 250 arrangements of the outer waters on that form, and B3LYP-D4 relaxed the whole of the likeliest cluster in which the solute keeps its protons and ligands. Its vibrations are from one-sided differences of DFT's forces, less the potential's estimate of their anharmonic error. A solute X has the chemical potential of X(H₂O)₁₂, less that of (H₂O)₁₂ at a twelfth of the liquid's concentration. One minimum so stands for the liquid's many arrangements. Bound waters may come off as it relaxes, which leaves more than 12 outer ones, and those further ones are subtracted at water's own chemical potential. The solute's conformation isn't searched again among the waters, so it may keep an inner hydrogen bond that they would really open. A free ligand, or an ion with only water's ligands, usually has the mean of two or three independent searches. Any CCSD(T) value with outer waters is ωB97M-V's, plus what CCSD(T) changes in the reaction without them, in which each proton is for this counted as H₃O⁺ less H₂O. There is none if a species has another form among the waters.", "free_energies": "All methods share the terms for nuclear motion: a rigid rotor with B3LYP-D4's unscaled harmonic vibrations, from differences of its forces, with Grimme's free-rotor entropy for modes under about 100 cm⁻¹. Small imaginary wavenumbers, which waters' nearly free turns often give, count as real. The terms include the spin's multiplicity and the symmetry number, which for a complex and its clusters is that of its donors on the nearest ideal polyhedron, halved if it's chiral and its ligand isn't. A linear complex has the whole molecule's, if that is larger. Other forms, conformers and orbital degeneracy aren't counted. Solutes are at 1 mol/L, and water is the pure liquid.", "energies": "Final energies are single points by PySCF, in the def2-TZVPD basis with density fitting, in SMD's continuum of water at 25 °C, with SMD18's radii for Br and I and at least 2 Å for each metal. Elements past Kr have def2's scalar-relativistic core potentials, and there is no other relativity, no spin–orbit coupling and no counterpoise correction. The second continuum is C-PCM, with 1.2 times the van der Waals radii (1.32 Å for H, and at least 2.4 Å for metals) and no surface tensions. The values in a vacuum are on the same structures. There most ions with two or more negative charges don't bind their last electrons, which only the basis holds in. CCSD(T) is a composite estimate of its basis limit in a vacuum, with ωB97M-V's solvation energy added: Hartree–Fock in quadruple zeta, MP2's correlation extrapolated from triple and quadruple zeta (both by PySCF), and Psi4's DLPNO-CCSD(T) less its local MP2 in triple zeta, with its normal cut-offs, but for a tight one on pairs and looser ones on triples. The bases are jun-cc-pV(n+d)Z for H, B to F and Al to Cl, cc-pwCVnZ for the d block, and aug-cc-pwCVnZ less its highest diffuse shell for the heavier p block, with core potentials from Cu on. The d block's outer cores and the heavier p block's d shells are correlated, and other cores are frozen. On 14 small reactions of ours, the local approximation was 0.014 eV (0.6% of their mean size) from canonical CCSD(T) on average, and at most 0.04 eV (3%), and bound every complex a little too weakly.", "water": "With outer waters, a water molecule's chemical potential is the step from (H₂O)₁₂ to (H₂O)₁₃, by the means of about 16 searches of each. Without them, it's that of one molecule in the continuum, at 55.34 mol/L.", "protons": "With outer waters, the proton's chemical potential is calculated, as the step from (H₂O)₁₂ to H⁺(H₂O)₁₂. Without them it isn't calculated: its hydration free energy is −1112.5 kJ/mol, which Tissandier and colleagues derived from measurements (as given by Kelly, Cramer and Truhlar, J. Phys. Chem. B 111, 408).", "properties": "Charges, spins and Wiberg's bond orders are of ωB97M-V's orbitals in SMD, in intrinsic atomic orbitals that are built on the free atoms' Hartree–Fock orbitals. The frontier levels are that calculation's too, where the lowest empty one is often a diffuse state, and the dipole is about the centre of mass.", "tests": "Of 464 species that were searched again with twice the starts, 13 came out over 14 kJ/mol lower with outer waters, which is 2.5 powers of ten in a constant, and 13 as much higher. The largest fall was 25 kJ/mol. Of 925 searches of outer waters on ions that had several, 1 ended over 25 kJ/mol above their middle one, or the lower of two. Such a stray is left out, but wouldn't be noticed in a complex with a ligand, which nearly always has only one. In 189 reactions with no outer waters, ωB97M-V/def2-QZVPPD was 2.9 kJ/mol from the main method on average (4.2% of their free energies' mean size). In 189 reactions with no outer waters, ωB97M-V by Psi4 was 0.9 kJ/mol from the main method on average (1.3% of their free energies' mean size).", "runs": "The runs below include those on rival forms, whose warnings needn't apply to the forms that are used."}, "results": [{"model": "with 12 outer waters", "equation": "[Sb(OH)₃] + Cl⁻ + H⁺ ⇌ [SbCl(OH)₂] + H₂O", "known_error": "We found too few measured constants of this sort to check it. As a rough guide, this is the check of our binding constants. Against 553 binding constants that were measured, or follow from measured constants, ωB97M-V's values with 12 outer waters were 2.5 powers of ten off on average (50% of their mean size), with a mean error of +1.8.", "scatter": "Independent searches of one solute's outer waters scatter by about 6 kJ/mol, which here is a standard deviation of about 1.4 in the value.", "log₁₀ K of exchange": {"ωB97M-V": -0.2, "PBE0-D3(BJ)": -0.8, "r²SCAN-D4": -2.3, "CCSD(T)": 0.4}, "agreement": "The 4 methods differ in sign, and span 2.7. They share the structures and the model of the water, whose errors aren't in that spread."}, {"model": "with no outer waters", "equation": "[Sb(OH)₃] + Cl⁻ + H⁺ ⇌ [SbCl(OH)₂] + H₂O", "known_error": "We found too few measured constants of this sort to check it. As a rough guide, this is the check of our binding constants. Against 553 binding constants that were measured, or follow from measured constants, ωB97M-V's values with no outer waters were 9.3 powers of ten off on average (185% of their mean size), with a mean error of +9.3.", "log₁₀ K of exchange": {"ωB97M-V": 5.9, "PBE0-D3(BJ)": 9.6, "r²SCAN-D4": 7.8, "LC-ωPBE-D3(BJ)": 9.1, "CCSD(T)": 8.1}, "agreement": "The 5 methods agree in sign, and span 3.7, or 63% of ωB97M-V's value. They share the structures and the model of the water, whose errors aren't in that spread.", "in_another_continuum": {"ωB97M-V in C-PCM": 1.9}}], "free_energy's_parts_kJ_per_mol": {"ωB97M-V energy in a vacuum": -1464.2, "ωB97M-V SMD solvation": 273.4, "the protons' cited hydration": 1112.5, "B3LYP-D4 nuclear motion, with spin and symmetry": 44.5, "total with no outer waters": -33.8, "ωB97M-V change to the model with outer waters": 34.8, "total with 12 outer waters": 1.0}, "species": [{"species": "[Sb(OH)₃]", "spin": "singlet", "coordination_number": 3, "shape": "trigonal pyramidal", "bonds_to_the_centre": [{"donor": "OH", "B3LYP-D4_lengths_Å": [2.009, 2.013, 2.023], "ωB97M-V_bond_orders": [0.71, 0.71, 0.69]}], "ωB97M-V_charges_e": {"Sb": 1.64, "OH, on average": -0.55}, "most_positive_proton": {"on": "O", "ωB97M-V_charge_e": 0.399, "B3LYP-D4_bond_length_Å": 0.972}, "ωB97M-V_levels_eV": {"highest filled": -9.893, "lowest empty": 0.822}, "ωB97M-V_dipole_D": 8.41, "ωB97M-V_SMD_solvation_energy_kJ_per_mol": -112.7, "CCSD_T1_diagnostic": 0.017, "B3LYP-D4_zero_point_energy_kJ_per_mol": 98.9, "B3LYP-D4_symmetric_stretch_of_the_bonds_to_the_centre_cm⁻¹": 568, "symmetry_number": 3, "searched": {"relaxations by the learned potential": 264, "constitutions ranked by DFT": 8, "forms that DFT began to relax": 7}, "other_forms": [{"form": "[Sb(OH)₃(H₂O)]", "spin": "singlet", "shape": "seesaw", "donors": {"OH": 3, "H₂O": 1}, "free_energy_above_it_with_no_outer_waters_kJ_per_mol": {"ωB97M-V": 10.8, "PBE0-D3(BJ)": 11.5, "r²SCAN-D4": 9.5, "LC-ωPBE-D3(BJ)": 12.9}}], "forms_compared_with_outer_waters": {"about": "Each is from its own search, and as DFT left it. Their free energies are by ωB97M-V and the learned potential's vibrations, and are unsure by about 10 kJ/mol. ", "forms": [{"form": "[Sb(OH)₃]", "spin": "singlet", "shape": "trigonal pyramidal", "donors": {"OH": 3}, "free_energy_kJ_per_mol": 0}, {"form": "[Sb(OH)₃(H₂O)]", "spin": "singlet", "shape": "seesaw", "donors": {"OH": 3, "H₂O": 1}, "free_energy_kJ_per_mol": 4}]}, "its_clusters_with_outer_waters": [{"hydrogen_bonds_given_to_the_outer_waters": 3, "hydrogen_bonds_taken_from_them": 4, "ωB97M-V_charge_on_them_e": -0.1, "B3LYP-D4_bonds_to_the_centre_Å": {"OH": [2.003, 2.014, 2.031]}, "ωB97M-V_chemical_potential_less_that_with_no_outer_waters_kJ_per_mol": 12.0}, {"hydrogen_bonds_given_to_the_outer_waters": 3, "hydrogen_bonds_taken_from_them": 4, "ωB97M-V_charge_on_them_e": -0.09, "B3LYP-D4_bonds_to_the_centre_Å": {"OH": [2.003, 2.004, 2.029]}, "ωB97M-V_chemical_potential_less_that_with_no_outer_waters_kJ_per_mol": 17.4}]}, {"species": "Cl⁻", "spin": "singlet", "ωB97M-V_most_negative_donor's_charge_e": -1.0, "ωB97M-V_levels_eV": {"highest filled": -8.9, "lowest empty": 2.17}, "ωB97M-V_dipole_D": 0.0, "ωB97M-V_SMD_solvation_energy_kJ_per_mol": -269.7, "CCSD_T1_diagnostic": 0.0066, "B3LYP-D4_zero_point_energy_kJ_per_mol": 0.0, "symmetry_number": 1, "its_clusters_with_outer_waters": [{"hydrogen_bonds_given_to_the_outer_waters": 0, "hydrogen_bonds_taken_from_them": 4, "ωB97M-V_charge_on_them_e": -0.25, "ωB97M-V_chemical_potential_less_that_with_no_outer_waters_kJ_per_mol": -32.2}, {"hydrogen_bonds_given_to_the_outer_waters": 0, "hydrogen_bonds_taken_from_them": 4, "ωB97M-V_charge_on_them_e": -0.27, "ωB97M-V_chemical_potential_less_that_with_no_outer_waters_kJ_per_mol": -30.5}, {"hydrogen_bonds_given_to_the_outer_waters": 0, "hydrogen_bonds_taken_from_them": 4, "ωB97M-V_charge_on_them_e": -0.26, "ωB97M-V_chemical_potential_less_that_with_no_outer_waters_kJ_per_mol": -31.9}]}, {"species": "[SbCl(OH)₂]", "spin": "singlet", "coordination_number": 3, "shape": "trigonal pyramidal", "bonds_to_the_centre": [{"donor": "Cl", "B3LYP-D4_lengths_Å": [2.468], "ωB97M-V_bond_orders": [0.71]}, {"donor": "OH", "B3LYP-D4_lengths_Å": [2.001, 2.001], "ωB97M-V_bond_orders": [0.74, 0.74]}], "ωB97M-V_charges_e": {"Sb": 1.55, "Cl": -0.51, "OH, on average": -0.52}, "most_positive_proton": {"on": "O", "ωB97M-V_charge_e": 0.398, "B3LYP-D4_bond_length_Å": 0.974}, "ωB97M-V_levels_eV": {"highest filled": -10.356, "lowest empty": 0.586}, "ωB97M-V_dipole_D": 3.06, "ωB97M-V_SMD_solvation_energy_kJ_per_mol": -78.2, "CCSD_T1_diagnostic": 0.015, "B3LYP-D4_zero_point_energy_kJ_per_mol": 69.5, "symmetry_number": 1, "searched": {"relaxations by the learned potential": 264, "constitutions ranked by DFT": 6, "forms that DFT began to relax": 7}, "other_forms": [{"form": "[SbCl(OH)₂(H₂O)]", "spin": "singlet", "shape": "seesaw", "donors": {"Cl": 1, "OH": 2, "H₂O": 1}, "free_energy_above_it_with_no_outer_waters_kJ_per_mol": {"ωB97M-V": 4.0, "PBE0-D3(BJ)": 4.5, "r²SCAN-D4": 0.9, "LC-ωPBE-D3(BJ)": 7.2}}], "B3LYP-D4_harmonic_wavenumbers_cm⁻¹": "150 152 197 238 243 280 536 562 852 911 3746 3747", "B3LYP-D4_atoms_Å": "Sb 0.000 0.000 0.000; Cl 0.146 1.945 -1.512; O 1.812 0.276 0.803; O 0.558 -1.335 -1.383; H 2.539 0.151 0.168; H 1.470 -1.206 -1.699", "forms_compared_with_outer_waters": {"about": "Each is from its own search, and as DFT left it. Their free energies are by ωB97M-V and the learned potential's vibrations, and are unsure by about 10 kJ/mol. ", "forms": [{"form": "[SbCl(OH)₂]", "spin": "singlet", "shape": "trigonal pyramidal", "donors": {"Cl": 1, "OH": 2}, "free_energy_kJ_per_mol": 0}, {"form": "[SbCl(OH)₂(H₂O)]", "spin": "singlet", "shape": "seesaw", "donors": {"Cl": 1, "OH": 2, "H₂O": 1}, "free_energy_kJ_per_mol": 2}]}, "its_clusters_with_outer_waters": [{"hydrogen_bonds_given_to_the_outer_waters": 2, "hydrogen_bonds_taken_from_them": 3, "ωB97M-V_charge_on_them_e": -0.03, "B3LYP-D4_bonds_to_the_centre_Å": {"Cl": [2.463], "OH": [1.988, 2.006]}, "ωB97M-V_chemical_potential_less_that_with_no_outer_waters_kJ_per_mol": 15.9}], "the_first_cluster's_B3LYP-D4_atoms_Å": "Sb 0.000 0.000 0.000; Cl -1.133 2.114 0.563; O 1.815 0.653 0.481; O 0.049 0.424 -1.960; H 2.206 1.347 -0.128; H 0.347 1.347 -2.219; O 3.604 1.952 -7.050; H 2.911 1.719 -6.388; H 3.813 1.116 -7.491; O 1.670 -1.019 -3.547; H 1.149 -1.481 -4.220; H 1.013 -0.534 -2.978; O 4.119 0.124 -2.481; H 3.379 -0.244 -3.002; H 4.098 -0.404 -1.647; O 3.728 -1.295 -0.106; H 3.173 -1.979 -0.548; H 3.069 -0.632 0.206; O -1.766 3.718 -5.957; H -1.522 2.762 -6.007; H -2.706 3.752 -6.189; O -0.944 1.100 -5.954; H -1.155 0.557 -6.728; H -1.357 0.639 -5.174; O 3.023 2.359 -1.213; H 3.461 1.642 -1.731; H 2.285 2.658 -1.791; O -1.991 -0.008 -3.716; H -1.287 0.106 -3.030; H -2.131 -0.965 -3.778; O 1.667 1.398 -5.160; H 0.764 1.266 -5.539; H 1.841 0.569 -4.668; O -1.184 4.471 -3.396; H -1.938 4.245 -2.830; H -1.464 4.217 -4.312; O 0.890 2.774 -2.889; H 0.149 3.408 -3.063; H 1.177 2.420 -3.764; O 2.105 -2.996 -1.598; H 1.947 -2.344 -2.319; H 1.240 -3.112 -1.176"}], "run_times": ["a search by a learned potential (OrbMol-v2, with a cheap continuum), with single points by B3LYP-D4 in C-PCM water in PySCF, 3 runs (3 to 10 atoms): 18 to 69 s each on 8 vCPUs (AMD EPYC).", "relaxation of the likeliest forms by B3LYP-D4 in C-PCM water, in PySCF, 4 runs (3 to 13 atoms): 17 to 205 s each on 4 vCPUs (AMD EPYC, Intel Xeon).", "a search by a learned potential (OrbMol-v2, with a cheap continuum), with single points and forces by B3LYP-D4 in C-PCM water in PySCF, 2 runs (12 to 13 atoms): 102 to 109 s each on 8 vCPUs (AMD EPYC).", "vibrations by B3LYP-D4 in C-PCM water, in PySCF, 5 runs (3 to 10 atoms): 5 to 152 s each on 4 vCPUs (AMD EPYC, Intel Xeon).", "def2-TZVPD single points in PySCF, in four functionals in SMD water, and in ωB97M-V also in C-PCM and a vacuum, 10 runs (1 to 10 atoms): 9 to 111 s each on 4 vCPUs (AMD EPYC, Intel Xeon).", "a search for forms with more bound waters by a learned potential (OrbMol-v2, with a cheap continuum), with single points by B3LYP-D4 in C-PCM water in PySCF, 2 runs (12 to 13 atoms): 34 to 38 s each on 8 vCPUs (AMD EPYC).", "a search of outer waters by a learned potential (OrbMol-v2, with a cheap continuum), 10 runs (37 to 48 atoms): 419 to 760 s each on 32 vCPUs (AMD EPYC).", "relaxation with outer waters by B3LYP-D4 in C-PCM water, in PySCF, 10 runs (37 to 48 atoms): 310 to 1,016 s each on 16 vCPUs (AMD EPYC, Intel Xeon).", "def2-TZVPD single points in PySCF, in three functionals in SMD water, 7 runs (42 to 48 atoms): 510 to 976 s each on 16 vCPUs (AMD EPYC, Intel Xeon).", "vibrations with outer waters by B3LYP-D4 in C-PCM water, in PySCF, 6 runs (37 to 43 atoms): 642 to 1,598 s each on 32 vCPUs (AMD EPYC, Intel Xeon).", "single point by B3LYP-D4 in C-PCM water, in PySCF (1 atoms): 11 s on 4 vCPUs (AMD EPYC).", "def2-TZVPD single points in PySCF, in three functionals in SMD water, 3 runs (37 atoms): 535 to 639 s each on 8 vCPUs (AMD EPYC, Intel Xeon).", "relaxation of the likeliest forms by B3LYP-D4 in C-PCM water, in PySCF (12 atoms): 86 s on 8 vCPUs (AMD EPYC)."]}